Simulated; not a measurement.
{"material": "amorphous SiO₂/largely crystalline HfO₂ with an oxide layer of Hg, at 3.6×10¹⁴ cations/cm²", "family": "thinner and thicker dipole layers between amorphous silica and largely crystalline hafnia", "design": {"dopant": "Hg", "codopant": null, "share": 50, "cations": 4}, "added_cations_1e14_per_cm2": {"Hg": 3.63}, "method": "Learned potentials made this structure. NEP89 quenched the two films, and PET-MAD relaxed them, and then, with every mass set to 25 u, melted the middle of the stack at 5000 K, held it at 3200 K for 4.5 ps, cooled it to 1400 K in 9 ps and then to 100 K, and relaxed it. r²SCAN at 500 eV (PAW, Γ point, dipole correction) then relaxed it for up to 12 steps, towards 0.12 eV/Å. Atoms tagged 0 stayed where the potentials put them, and those tagged 2 moved as one body. The undoped stacks' and crystalline oxides' values were calculated beforehand in the DFT code, with the same PAW files. A threshold shift is the vacuum step of a blank, which is the same stack with a layer of HfO₂, less this stack's. The blank's layer has as many cations as this one. What HSE06 adds to the blank is taken from a blank with eight. No cell was tested for whether bonds still join the silica to the hafnia.", "check_against_measurements": "At this dose the method failed its check. With La, Al and Y, mean shifts from the blank were 0.165 V off, where predicting no shift gives 0.166, though the three came out in the measured order. From the stack with no layer, which wasn't the check's zero, they were 0.05 V off. The measured values were interpolated or scaled from other doses, and the other elements and quantities are unchecked at this one. No measured shift was compared for Hg.", "limits": "There is no silicon channel, gate metal or fixed charge, and the layer was put at the interface by hand. The potentials have no explicit long-range electrostatics. PET-MAD's energies favour large dipoles more than r²SCAN's do, so it probably exaggerates differences between layers. The slab's free faces can set its gap. The melt's height is fixed by an assumed volume for each oxide, which the added thickness mostly repeats.", "note": "This is one small glass. Its step scatters from glass to glass by 0.6 to 1.2 V, depending on the layer, so only the mean of many is a prediction. A state's shares are as the DFT code divides it among the atoms, and another division would give other shares.", "zero_of_the_shifts": "The blank only adds HfO₂ to HfO₂, which should shift nothing, yet its vacuum step lies 0.21 ± 0.05 V from that of the stack with no layer, for an unknown cause. So the zero of these shifts is unsure by about that much, and those from the blank were mostly more negative than the measured ones.", "threshold_shift_of_all_cells_V": {"mean": -0.625, "standard_error": 0.087, "cells": 96, "mean_from_the_stack_with_no_layer": -0.365}, "r2SCAN": {"vacuum_step_hafnia_less_silica_eV": -1.672, "slab_gap_eV": 2.425, "highest_filled_state_shares": {"O": 0.94, "Si": 0.02, "Hf": 0.0, "Hg": 0.04}, "lowest_empty_state_shares": {"O": 0.42, "Si": 0.03, "Hf": 0.07, "Hg": 0.48}, "threshold_shift_V": -0.196, "largest_force_left_eV_per_angstrom": 0.113, "dopants": {"Hg": {"effective_coordination_number": 1.81, "oxygen_bond_angstrom": 2.121, "share_of_its_oxygens_on_Si": 0.5, "share_of_its_oxygens_on_Hf": 0.5}}, "Si_O_Si_bridges": 40, "oxygens_on_one_Si": 16, "O_O_bonds": 1}, "structure_from_the_learned_potentials": {"cell_angstrom": [10.5, 10.5, 28.0], "elements": "O O O O Si O O Si Si Si O O Si O O O O Si Si O O O O O Si Si O Si O O O O O Si Si Si O Si Si Si Si O O O O O O Si O O O O O O O O O O Si Si Si O O Si O O Si O O O Si O O O Hf O O Hf O O O Hf O O Hf O Hf Hf O O O O Hf Hf Hf O O O Hf Hf O O O O O O O Hf Hf Hf Hf O O Hf Hf O O O O Hf O O Hf Hf O Hf O Hf O O O Hf O O O O O O Hf O O O O O Hg O O O O Hg Hg Hg", "tags": "01001011111001110110111010011010100000000111001001101010000100000110111021211212122221222112111221122222221111111222111112112112121212122222121111111111", "positions_angstrom": [[6.782, 2.084, 7.549], [9.431, 9.399, 19.15], [2.41, 1.189, 8.346], [6.141, 0.869, 5.309], [2.717, 7.045, 13.379], [6.708, 7.78, 6.577], [5.45, 6.878, 12.201], [10.302, 2.04, 11.088], [10.473, 4.883, 9.84], [5.605, 7.258, 10.601], [2.365, 3.268, 12.59], [4.824, 8.987, 5.43], [7.979, 6.825, 6.995], [5.446, 10.451, 12.427], [4.667, 6.301, 9.716], [7.075, 6.817, 10.199], [10.348, 5.186, 8.231], [2.31, 0.515, 9.825], [8.572, 7.28, 9.913], [9.706, 1.882, 7.951], [1.269, 1.383, 10.71], [7.482, 4.904, 17.086], [9.04, 8.592, 10.712], [5.014, 4.557, 7.746], [5.139, 10.37, 10.85], [10.426, 5.354, 6.615], [1.465, 5.712, 6.163], [2.945, 2.717, 14.054], [2.002, 9.435, 9.462], [2.702, 5.34, 8.441], [9.983, 3.408, 10.256], [10.083, 3.88, 6.059], [10.05, 2.218, 12.677], [9.359, 0.531, 8.786], [7.016, 2.098, 5.936], [4.957, 0.007, 6.037], [5.346, 5.989, 5.487], [6.513, 0.741, 8.406], [1.21, 9.049, 8.069], [5.143, 7.518, 6.097], [9.977, 2.309, 6.405], [9.512, 6.042, 10.433], [10.495, 4.709, 15.981], [1.362, 4.992, 10.696], [9.336, 6.486, 6.12], [7.905, 10.429, 8.424], [3.644, 0.463, 10.692], [2.366, 6.455, 7.314], [0.948, 1.643, 6.07], [5.288, 8.83, 10.339], [6.044, 0.882, 9.944], [7.331, 5.355, 7.185], [2.001, 6.4, 14.665], [8.602, 1.874, 5.596], [3.766, 3.992, 10.379], [1.222, 7.476, 7.859], [6.362, 3.542, 5.536], [3.753, 7.246, 6.96], [2.174, 0.802, 6.75], [4.674, 7.982, 15.48], [5.979, 4.816, 6.466], [10.334, 9.829, 8.344], [5.356, 10.391, 7.635], [4.13, 4.898, 9.062], [1.809, 9.721, 6.722], [1.94, 8.221, 12.615], [2.667, 4.492, 11.532], [3.577, 0.885, 5.929], [9.334, 0.941, 10.359], [3.133, 5.789, 12.395], [9.458, 0.13, 18.073], [8.545, 7.534, 8.315], [7.635, 5.603, 20.864], [2.129, 4.296, 18.263], [2.383, 6.722, 21.161], [2.407, 7.187, 19.118], [2.357, 3.717, 15.15], [9.385, 1.47, 21.162], [5.745, 9.53, 18.35], [7.633, 8.129, 20.672], [5.901, 1.77, 19.006], [4.133, 4.138, 22.261], [4.125, 2.882, 20.678], [5.884, 8.094, 22.624], [2.383, 1.473, 21.162], [7.994, 10.3, 17.419], [5.885, 6.72, 21.156], [4.132, 9.387, 22.259], [2.386, 5.288, 22.691], [5.692, 4.322, 18.82], [2.543, 9.601, 18.096], [0.63, 8.128, 20.675], [7.584, 8.506, 18.572], [0.585, 3.078, 18.551], [2.088, 5.351, 16.31], [5.886, 5.286, 22.685], [0.631, 2.879, 20.68], [2.317, 1.76, 18.935], [4.002, 3.212, 18.444], [5.884, 1.471, 21.161], [9.384, 2.843, 22.633], [2.381, 8.095, 22.63], [5.883, 0.035, 22.688], [2.384, 0.037, 22.689], [4.133, 0.356, 20.869], [7.633, 2.879, 20.677], [3.865, 7.381, 16.826], [5.733, 5.838, 17.261], [7.455, 3.357, 18.572], [2.188, 0.822, 16.953], [4.026, 8.39, 18.613], [0.294, 10.129, 17.271], [0.76, 2.125, 16.84], [0.633, 9.384, 22.26], [7.634, 9.383, 22.258], [9.384, 0.033, 22.689], [7.37, 2.288, 16.983], [4.122, 1.668, 17.059], [5.851, 7.053, 18.915], [6.088, 0.745, 17.159], [9.498, 6.919, 19.08], [7.634, 0.354, 20.871], [9.323, 5.873, 17.33], [4.733, 0.508, 14.14], [9.383, 8.092, 22.627], [0.729, 8.265, 18.537], [3.929, 7.923, 14.061], [7.635, 4.137, 22.258], [6.352, 1.037, 15.094], [9.383, 5.286, 22.687], [6.73, 7.296, 12.818], [0.634, 4.135, 22.264], [4.128, 4.7, 16.875], [5.883, 2.846, 22.629], [0.688, 6.862, 17.118], [0.634, 0.352, 20.87], [0.636, 5.601, 20.871], [2.382, 2.846, 22.634], [9.386, 6.72, 21.158], [4.125, 8.131, 20.675], [9.475, 1.54, 18.913], [4.133, 5.605, 20.87], [4.524, 2.502, 13.801], [8.059, 7.434, 17.044], [7.144, 5.441, 13.657], [2.674, 1.141, 14.71], [9.404, 4.216, 18.614], [4.832, 9.604, 15.737], [5.907, 6.95, 15.555], [7.024, 3.053, 14.587], [0.232, 8.366, 11.687], [10.28, 3.46, 14.311]]}, "structure_after_r2SCAN": {"cell_angstrom": [10.5, 10.5, 28.0], "elements": "O O O O Si O O Si Si Si O O Si O O O O Si Si O O O O O Si Si O Si O O O O O Si Si Si O Si Si Si Si O O O O O O Si O O O O O O O O O O Si Si Si O O Si O O Si O O O Si O O O Hf O O Hf O O O Hf O O Hf O Hf Hf O O O O Hf Hf Hf O O O Hf Hf O O O O O O O Hf Hf Hf Hf O O Hf Hf O O O O Hf O O Hf Hf O Hf O Hf O O O Hf O O O O O O Hf O O O O O Hg O O O O Hg Hg Hg", "tags": "01001011111001110110111010011010100000000111001001101010000100000110111021211212122221222112111221122222221111111222111112112112121212122222121111111111", "positions_angstrom": [[6.782, 2.084, 7.549], [9.621, 9.473, 18.832], [2.41, 1.189, 8.346], [6.141, 0.869, 5.309], [2.754, 7.094, 13.17], [6.708, 7.78, 6.577], [5.564, 6.938, 12.145], [10.336, 2.013, 11.078], [10.468, 4.881, 9.833], [5.621, 7.243, 10.528], [2.35, 3.312, 12.494], [4.824, 8.987, 5.43], [7.979, 6.825, 6.995], [5.567, 10.323, 12.319], [4.61, 6.306, 9.718], [7.038, 6.696, 10.064], [10.348, 5.186, 8.231], [2.333, 0.492, 9.818], [8.53, 7.234, 9.9], [9.706, 1.882, 7.951], [1.298, 1.349, 10.712], [7.698, 4.901, 16.74], [8.936, 8.555, 10.719], [5.014, 4.557, 7.746], [5.172, 10.318, 10.77], [10.426, 5.354, 6.615], [1.465, 5.712, 6.163], [3.061, 2.741, 13.879], [2.014, 9.422, 9.45], [2.702, 5.34, 8.441], [10.032, 3.394, 10.265], [10.083, 3.88, 6.059], [10.075, 2.172, 12.662], [9.359, 0.531, 8.786], [7.016, 2.098, 5.936], [4.957, 0.007, 6.037], [5.346, 5.989, 5.487], [6.513, 0.741, 8.406], [1.21, 9.049, 8.069], [5.143, 7.518, 6.097], [9.977, 2.309, 6.405], [9.484, 6.016, 10.436], [10.751, 4.67, 15.886], [1.362, 5.051, 10.664], [9.336, 6.486, 6.12], [7.905, 10.429, 8.424], [3.67, 0.411, 10.685], [2.366, 6.455, 7.314], [0.948, 1.643, 6.07], [5.334, 8.807, 10.193], [6.043, 0.904, 9.93], [7.331, 5.355, 7.185], [2.037, 6.429, 14.437], [8.602, 1.874, 5.596], [3.768, 3.95, 10.332], [1.222, 7.476, 7.859], [6.362, 3.542, 5.536], [3.753, 7.246, 6.96], [2.174, 0.802, 6.75], [4.793, 7.995, 15.188], [5.979, 4.816, 6.466], [10.334, 9.829, 8.344], [5.356, 10.391, 7.635], [4.13, 4.898, 9.062], [1.809, 9.721, 6.722], [1.968, 8.232, 12.368], [2.68, 4.525, 11.448], [3.577, 0.885, 5.929], [9.352, 0.926, 10.358], [3.237, 5.826, 12.243], [9.638, 0.183, 17.734], [8.545, 7.534, 8.315], [7.808, 5.661, 20.522], [2.332, 4.349, 18.002], [2.556, 6.78, 20.819], [2.59, 7.24, 18.784], [2.588, 3.756, 15.008], [9.558, 1.529, 20.82], [5.95, 9.576, 18.078], [7.806, 8.188, 20.33], [6.078, 1.826, 18.677], [4.306, 4.197, 21.919], [4.298, 2.94, 20.336], [6.057, 8.153, 22.282], [2.556, 1.532, 20.82], [8.19, 10.306, 17.074], [6.058, 6.779, 20.814], [4.306, 9.446, 21.916], [2.559, 5.346, 22.348], [5.908, 4.364, 18.494], [2.727, 9.633, 17.772], [0.804, 8.187, 20.332], [7.795, 8.534, 18.238], [0.751, 3.162, 18.197], [2.327, 5.438, 16.106], [6.06, 5.345, 22.342], [0.805, 2.938, 20.337], [2.482, 1.816, 18.597], [4.213, 3.252, 18.119], [6.058, 1.53, 20.818], [9.558, 2.902, 22.29], [2.554, 8.154, 22.288], [6.057, 0.094, 22.345], [2.558, 0.096, 22.346], [4.306, 0.415, 20.526], [7.806, 2.937, 20.334], [3.983, 7.372, 16.52], [5.971, 5.865, 16.932], [7.661, 3.387, 18.238], [2.353, 0.864, 16.663], [4.228, 8.432, 18.276], [0.482, 10.169, 16.952], [0.892, 2.134, 16.528], [0.807, 9.442, 21.917], [7.808, 9.442, 21.915], [9.558, 0.092, 22.347], [7.6, 2.284, 16.672], [4.317, 1.701, 16.749], [6.029, 7.092, 18.577], [6.285, 0.773, 16.863], [9.602, 7.012, 18.746], [7.808, 0.412, 20.528], [9.499, 5.924, 17.04], [4.834, 0.521, 13.944], [9.556, 8.151, 22.285], [0.932, 8.355, 18.213], [3.934, 8.023, 13.839], [7.809, 4.196, 21.915], [6.48, 1.072, 14.808], [9.556, 5.345, 22.344], [6.915, 7.355, 12.612], [0.808, 4.194, 21.921], [4.348, 4.74, 16.594], [6.056, 2.905, 22.286], [0.842, 6.938, 16.834], [0.808, 0.411, 20.527], [0.809, 5.66, 20.528], [2.556, 2.904, 22.292], [9.559, 6.778, 20.815], [4.298, 8.19, 20.332], [9.646, 1.595, 18.575], [4.306, 5.663, 20.527], [4.608, 2.494, 13.508], [8.168, 7.432, 16.698], [7.356, 5.46, 13.34], [2.767, 1.17, 14.509], [9.575, 4.297, 18.364], [4.994, 9.601, 15.518], [6.002, 6.943, 15.201], [7.222, 3.046, 14.225], [0.196, 8.372, 11.579], [10.44, 3.393, 14.266]]}, "run_times": ["melt and quench of 2 cells with the learned potential PET-MAD, 64 runs (152 atoms): 1,968 to 5,319 s each on 4 vCPUs (AMD EPYC, Intel Xeon).", "r²SCAN relaxation, 122 runs (152 atoms): 125 to 1,780 s each on 16 vCPUs (AMD EPYC, Intel Xeon).", "HSE06 single point, 4 runs (152 atoms): 335 to 426 s each on 16 vCPUs (AMD EPYC)."]}